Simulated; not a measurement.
{"formula": "La2Fe2Si2C", "space_group": "C2/m", "property": "orbital make-up of the electronic states", "method": {"name": "r²SCAN, with Löwdin's projections of the states", "program": "our DFT code", "known_error": "In our tests on 61 crystals, our DFT code and VASP agreed within 0.05 eV on a centre and 1 point on a share nine times in ten, but another choice of orbitals often changes a share by 10 to 60% of itself, and typically moves a centre by 0.1 eV, or by 0.3 for an early metal's d and 0.7 for a metal's p."}, "notes": ["Our DFT code projects the states on free atoms' orbitals, made orthogonal by Löwdin's method, and our own script averages over energy, so counts and shares are approximate.", "A shell's centre is the mean energy of the middle 80% of its filled states, over all its element's atoms, and its marks are the means around their 10% and 90% points. Its count includes its share of the bonds, so a formally empty shell has one too.", "Energies are from the Fermi level, and states are counted down to −12 eV, or −17 for La 5d, Si 3p and C 2p. A shell may have gaps between its marks, so its centre is a mean and needn't be a level. Weight in a distant band can pull a mark far out, and the centre too.", "Densities of states are of both spins, and are converged to about 5%, except beside narrow peaks and in dips. Those at the Fermi level are averaged over about 0.1 eV, so beside a steep edge they take in its tail.", "The rest of the states lies in shells that aren't named, such as most elements' outer s, or in no orbital, as between the atoms. Most metals' empty p shells aren't projected on, so their neighbours' counts and shares take in part of that weight.", "The d shell of La is wide enough to take in part of the neighbours' states, so its weight in the filled states and at the Fermi level can be too high.", "The f shell of La is empty in the free atom, so its count is mixed in from other states, and its weight in the filled states and at the Fermi level depends much on the projection.", "The remaining notes are on the crystal's structure and ground state.", "r²SCAN can give a metal moments that are too large, or that the real one lacks, and can choose the wrong order."], "caution": "The crystal's structure or ground state is in some doubt; see the notes after the results.", "values": {"filled_shells": {"La 5d": {"electrons_per_atom": 2.2, "centre_eV": null, "lower_mark_eV": null, "upper_mark_eV": -0.5}, "La 4f": {"electrons_per_atom": 0.2, "centre_eV": -1.99, "lower_mark_eV": -5.7, "upper_mark_eV": -0.4}, "Fe 3d": {"electrons_per_atom": 6.8, "centre_eV": -2.46, "lower_mark_eV": -4.3, "upper_mark_eV": -0.7}, "Si 3p": {"electrons_per_atom": 3.0, "centre_eV": -2.67, "lower_mark_eV": -4.7, "upper_mark_eV": -0.9}, "C 2p": {"electrons_per_atom": 3.2, "centre_eV": -3.4, "lower_mark_eV": -4.7, "upper_mark_eV": -1.4}}, "states_at_the_fermi_level_per_eV_per_atom": 0.23, "mean_states_per_eV_per_atom_in_ranges_from_the_fermi_level": {"−1.5 to 0 eV": 0.73, "−0.3 to 0 eV": 0.31, "0 to 0.3 eV": 0.45, "0 to 1.5 eV": 0.58}, "shares_at_the_fermi_level_percent": {"Fe 3d": 42, "La 5d": 29, "Si 3p": 13, "La 4f": 4, "C 2p": 3, "the rest": 8}, "states_at_the_fermi_level_per_eV_per_atom_of_its_element": {"La 5d": 0.24, "La 4f": 0.035, "Fe 3d": 0.35, "Si 3p": 0.1, "C 2p": 0.046}}, "structure": {"cell": {"a": 11.236, "b": 4.085, "c": 7.198, "beta": 128.99}, "sites": [["La", "4i", 0.4443, 0, 0.7014], ["Fe", "4i", 0.19, 0, 0.0863], ["Si", "4i", 0.1864, 0, 0.7555], ["C", "2a", 0, 0, 0]], "relaxed_in": "r²SCAN", "starting_structure": "a calculated one from the Materials Project"}, "ground_state": {"method": "r²SCAN", "program": "our DFT code", "energy_above_hull_meV_per_atom": 0, "magnetic_order": "antiferromagnetic"}, "notes_on_the_results": {"notes": ["Part of La 5d lies far down, among the s bands, which pull its lower mark down to −8.3 eV, and can pull its centre too, which comes out at −2.75 eV, so neither is given as a value.", "Within 1.5 eV of the Fermi level the density of states, per eV and atom and averaged over about 0.1 eV, is highest (1.14) at −1.10 eV. Within 1.5 eV of the Fermi level it is lowest (0.21) at −0.05 eV.", "The remaining notes are on the crystal's structure and ground state.", "In its magnetic order, a distortion strains the crystal by up to 0.6% and shifts atoms by up to 0.04 Å, which is averaged out in the structure that is given."]}, "run_times": {"this_property": ["Our DFT code, r²SCAN single point with density of states (14 atoms, 245 k-points, 1,296-point k-mesh for the density of states, spin-polarised): 7.7 min on 16 vCPUs (AMD EPYC)."]}}